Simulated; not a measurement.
{"formula": "Na3In(PO4)2", "space_group": "C2/m", "property": "Bader charges", "method": {"name": "r²SCAN, with Bader's analysis of the density", "program": "our DFT code", "known_error": "In our tests on over 100 crystals, our DFT code's and VASP's mean charges of an element differed by 0.01 e in the median, and by about 0.3 e at most, in perchlorates, where our DFT code's match a calculation with all the electrons."}, "notes": ["Sites are numbered by element in the order of the structure's list, and are given only where an element's atoms differ by 0.05 e or more.", "A Bader charge is not an oxidation state: in a salt it's usually smaller, and in an alloy it also counts how the atoms share the space.", "Our own script averages the atoms' charges, and gives any maximum of the density on a bond between two like atoms of a non-metal or metalloid to those atoms.", "The remaining notes are on the crystal's structure and ground state.", "The gap in r²SCAN is typically 20 to 30% too narrow, by our tests."], "values": {"mean_charges_e": {"Na": 0.89, "In": 2.09, "P": 3.86, "O": -1.56}, "charges_of_unlike_sites_e": {"O1": -1.54, "O2": -1.6, "O3": -1.55}, "mean_basin_volumes_Å3": {"Na": 8.3, "In": 11.4, "P": 2.8, "O": 15.5}}, "structure": {"cell": {"a": 8.636, "b": 5.465, "c": 7.023, "beta": 90.14}, "sites": [["Na", "2a", 0, 0, 0], ["Na", "4i", 0.3104, 0, 0.7852], ["In", "2c", 0, 0, 0.5], ["P", "4i", 0.3469, 0, 0.2774], ["O", "4i", 0.2454, 0, 0.4571], ["O", "4i", 0.2494, 0, 0.0989], ["O", "8j", 0.0452, 0.2701, 0.7214]], "relaxed_in": "r²SCAN", "starting_structure": "a measured one from the Crystallography Open Database"}, "ground_state": {"method": "r²SCAN", "program": "our DFT code", "energy_above_hull_meV_per_atom": 0, "magnetic_order": "none"}, "notes_on_the_results": {"notes": ["The remaining notes are on the crystal's structure and ground state.", "The crystal's relaxation began in space group P2_1/m with 28 atoms in the primitive cell, and ended within 0.03 Å of the higher symmetry of space group C2/m."]}, "run_times": {"this_property": ["Our DFT code, r²SCAN single point with Bader charges (14 atoms, 240 k-points): 31 s on 4 vCPUs (AMD EPYC)."]}}